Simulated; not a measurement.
{"material": "amorphous SiO₂/largely crystalline HfO₂ with an oxide layer of Po", "family": "dipole layers between amorphous silica and largely crystalline hafnia", "design": {"dopant": "Po", "codopant": null, "share": 50}, "added_cations_1e14_per_cm2": {"Po": 7.26}, "method": "Learned potentials made this structure. NEP89 quenched the two films, and PET-MAD relaxed them, and then, with every mass set to 25 u, melted the middle of the stack at 5000 K, held it at 3200 K for 4.5 ps, cooled it to 1400 K in 9 ps and then to 100 K, and relaxed it. r²SCAN at 500 eV (PAW, Γ point, dipole correction) then relaxed it for up to 12 steps, towards 0.12 eV/Å. Atoms tagged 0 stayed where the potentials put them, and those tagged 2 moved as one body. The undoped stacks' and crystalline oxides' values were calculated beforehand in the DFT code, with the same PAW files. A threshold shift is the vacuum step of a blank, which is the same stack with a layer of HfO₂, less this stack's.", "check_against_measurements": "This method missed its check: for six elements, differences between mean shifts were 0.32 V off, where 0.25 was allowed and predicting no change gives 0.44. That supports a large change's direction, and not its size. The other quantities are unchecked. No measured shift was compared for Po.", "limits": "There is no silicon channel, gate metal or fixed charge, and the layer was put at the interface by hand. The potentials have no explicit long-range electrostatics. PET-MAD's energies favour large dipoles more than r²SCAN's do, so it probably exaggerates differences between layers. The slab's free faces can set its gap. The melt's height is fixed by an assumed volume for each oxide, which the added thickness mostly repeats.", "note": "This is one small glass. Its step scatters from glass to glass by 0.6 to 1.2 V, depending on the layer, so only the mean of many is a prediction. A state's shares are as the DFT code divides it among the atoms, and another division would give other shares.", "zero_of_the_shifts": "The blank only adds HfO₂ to HfO₂, which should shift nothing, yet its vacuum step lies 0.26 ± 0.05 V from that of the stack with no layer, for an unknown cause. So the zero of these shifts is unsure by about that much, and those from the blank were mostly more negative than the measured ones.", "threshold_shift_of_all_cells_V": {"mean": -0.785, "standard_error": 0.059, "cells": 126, "mean_from_the_stack_with_no_layer": -0.517}, "r2SCAN": {"vacuum_step_hafnia_less_silica_eV": -0.785, "slab_gap_eV": 3.407, "highest_filled_state_shares": {"O": 0.94, "Si": 0.0, "Hf": 0.04, "Po": 0.01}, "lowest_empty_state_shares": {"O": 0.49, "Si": 0.01, "Hf": 0.02, "Po": 0.49}, "threshold_shift_V": -0.183, "largest_force_left_eV_per_angstrom": 0.222, "dopants": {"Po": {"effective_coordination_number": 3.74, "oxygen_bond_angstrom": 2.079, "share_of_its_oxygens_on_Si": 0.32, "share_of_its_oxygens_on_Hf": 0.41}}, "Si_O_Si_bridges": 45, "oxygens_on_one_Si": 7, "O_O_bonds": 0}, "structure_from_the_learned_potentials": {"cell_angstrom": [10.5, 10.5, 30.0], "elements": "O O O Si O O Si O O Si Si Si O O Si Si O Si O Si O Si Si Si O O Si O Si O O O Si Si O O Si O O Si O O Si O O O O O O O O O O Si O Si Si O O Si O O O O O O O O Si O O O O Hf Hf O O O O O O O O Hf Hf O O Hf O O O Hf O O O O Hf Hf O O O O Hf O Hf O O O Hf O Hf Hf O O O O O Hf Hf Hf O O O Hf Hf O O Hf O Hf O O O Hf O Hf O O O O Hf O Hf O O Po O Po O O Po Po O Po O Po O Po O O O O O O O O O Po", "tags": "011011110011110001000010000011011101011110111101000011001110011110001010212112212221211212111111112222111222212212111221122122111222221121122211111111111111111111111111", "positions_angstrom": [[9.99, 1.163, 5.533], [4.918, 0.782, 10.223], [5.435, 0.231, 14.746], [6.334, 0.602, 7.323], [10.175, 8.365, 9.511], [7.642, 3.616, 13.143], [8.637, 3.489, 11.872], [1.113, 9.444, 11.468], [8.33, 4.993, 8.025], [7.31, 4.896, 9.29], [0.425, 1.464, 9.245], [3.757, 7.494, 9.427], [7.313, 0.641, 11.157], [0.967, 2.634, 10.233], [10.016, 8.405, 7.914], [2.273, 7.023, 7.143], [2.165, 5.665, 6.245], [6.084, 7.239, 10.932], [5.89, 4.426, 8.609], [10.462, 2.546, 6.322], [2.137, 4.033, 8.314], [7.879, 7.685, 6.1], [2.456, 6.176, 14.402], [8.198, 4.75, 6.409], [9.816, 9.944, 7.413], [5.176, 10.099, 6.771], [4.969, 8.501, 6.993], [7.59, 0.715, 6.304], [8.888, 0.568, 11.273], [7.109, 6.336, 10.04], [8.616, 7.689, 7.537], [2.624, 5.199, 15.676], [0.604, 5.553, 11.935], [10.318, 8.542, 11.107], [2.608, 6.528, 8.668], [7.916, 3.845, 10.422], [9.007, 10.452, 6.088], [5.464, 7.978, 14.804], [2.958, 0.562, 11.554], [6.268, 10.404, 10.178], [9.607, 1.303, 18.589], [3.49, 7.952, 6.548], [4.093, 1.834, 11.364], [9.184, 9.52, 11.796], [9.66, 0.7, 9.864], [0.386, 6.305, 17.225], [8.546, 9.016, 5.336], [9.86, 4.534, 12.062], [6.987, 0.029, 8.688], [0.841, 7.789, 7.192], [8.214, 6.169, 5.566], [1.482, 3.083, 5.961], [4.566, 6.718, 10.569], [5.39, 6.681, 13.871], [6.249, 7.796, 6.255], [5.566, 3.624, 7.21], [2.15, 3.727, 9.92], [6.245, 8.847, 10.718], [1.642, 0.364, 9.202], [2.477, 4.132, 6.729], [10.492, 2.224, 7.905], [9.314, 1.97, 12.011], [3.111, 2.64, 12.731], [3.023, 8.79, 9.985], [1.983, 7.641, 14.979], [5.664, 2.043, 7.523], [4.088, 3.887, 6.582], [4.992, 8.235, 8.582], [2.24, 10.066, 10.49], [6.736, 4.058, 6.162], [3.569, 3.018, 10.307], [9.41, 3.754, 5.979], [3.527, 0.466, 22.65], [8.646, 0.62, 20.421], [2.114, 5.723, 23.135], [1.888, 0.495, 19.269], [9.933, 9.508, 20.232], [8.735, 2.224, 24.615], [8.737, 9.22, 24.616], [2.392, 5.671, 20.905], [0.999, 0.474, 22.85], [6.25, 3.975, 22.85], [0.677, 9.224, 24.662], [6.398, 5.728, 19.196], [10.031, 0.473, 24.242], [0.846, 2.582, 17.293], [2.385, 2.311, 20.989], [2.115, 9.223, 23.136], [7.856, 0.956, 14.266], [8.736, 5.725, 24.617], [2.358, 9.124, 21.011], [8.79, 3.815, 20.582], [7.535, 2.246, 21.084], [0.109, 7.139, 19.885], [7.87, 5.746, 20.901], [6.159, 9.482, 16.939], [3.826, 7.383, 20.532], [6.125, 2.388, 18.528], [8.778, 7.468, 22.658], [3.485, 9.221, 24.608], [8.779, 0.469, 22.659], [0.677, 2.224, 24.663], [1.171, 9.026, 19.343], [4.888, 9.213, 20.816], [1.293, 5.744, 19.021], [6.251, 0.476, 22.85], [3.526, 3.97, 22.652], [0.998, 3.973, 22.847], [4.778, 7.473, 24.237], [7.042, 0.573, 19.113], [7.367, 9.224, 23.143], [2.113, 2.224, 23.135], [7.543, 9.297, 20.997], [5.925, 2.224, 24.663], [7.528, 3.864, 19.047], [10.421, 4.314, 19.536], [2.643, 1.1, 15.164], [4.778, 0.472, 24.235], [10.031, 3.973, 24.241], [0.96, 2.365, 19.387], [8.388, 7.205, 15.246], [1.0, 7.472, 22.849], [6.252, 7.475, 22.852], [3.801, 3.939, 20.417], [4.778, 3.973, 24.236], [5.925, 5.723, 24.664], [2.403, 3.942, 18.886], [6.186, 9.155, 19.221], [5.062, 4.156, 18.756], [7.365, 2.224, 23.142], [3.484, 2.221, 24.606], [3.486, 5.724, 24.607], [0.678, 5.722, 24.662], [10.031, 7.472, 24.241], [10.059, 2.123, 20.831], [8.846, 7.693, 20.56], [3.528, 7.469, 22.65], [4.797, 2.053, 20.154], [6.768, 5.767, 17.213], [8.776, 3.972, 22.659], [7.366, 5.724, 23.144], [5.925, 9.226, 24.663], [3.606, 0.411, 20.463], [7.42, 2.274, 16.792], [6.253, 6.914, 12.504], [2.469, 3.149, 16.193], [2.488, 7.445, 18.968], [9.251, 1.395, 16.556], [1.055, 3.091, 14.648], [1.659, 5.028, 10.802], [7.118, 9.345, 15.056], [6.285, 2.234, 14.148], [5.154, 7.374, 18.983], [4.246, 10.371, 16.54], [4.986, 5.635, 20.803], [7.798, 5.342, 15.621], [4.398, 10.18, 18.665], [0.218, 7.935, 16.05], [4.73, 1.794, 17.036], [1.029, 9.24, 17.335], [1.333, 5.66, 13.363], [5.446, 2.037, 12.292], [3.84, 6.337, 13.572], [7.639, 7.604, 19.027], [6.038, 5.347, 14.579], [8.846, 9.88, 16.393], [10.463, 7.043, 11.68], [1.627, 1.542, 13.428]]}, "structure_after_r2SCAN": {"cell_angstrom": [10.5, 10.5, 30.0], "elements": "O O O Si O O Si O O Si Si Si O O Si Si O Si O Si O Si Si Si O O Si O Si O O O Si Si O O Si O O Si O O Si O O O O O O O O O O Si O Si Si O O Si O O O O O O O O Si O O O O Hf Hf O O O O O O O O Hf Hf O O Hf O O O Hf O O O O Hf Hf O O O O Hf O Hf O O O Hf O Hf Hf O O O O O Hf Hf Hf O O O Hf Hf O O Hf O Hf O O O Hf O Hf O O O O Hf O Hf O O Po O Po O O Po Po O Po O Po O Po O O O O O O O O O Po", "tags": "011011110011110001000010000011011101011110111101000011001110011110001010212112212221211212111111112222111222212212111221122122111222221121122211111111111111111111111111", "positions_angstrom": [[9.99, 1.163, 5.533], [4.9, 0.763, 10.187], [5.171, 0.442, 14.438], [6.334, 0.602, 7.323], [10.168, 8.436, 9.504], [7.64, 3.738, 13.157], [8.605, 3.55, 11.882], [1.122, 9.469, 11.469], [8.33, 4.993, 8.025], [7.31, 4.896, 9.29], [0.415, 1.488, 9.256], [3.746, 7.508, 9.42], [7.285, 0.62, 11.165], [0.95, 2.661, 10.252], [10.016, 8.405, 7.914], [2.273, 7.023, 7.143], [2.165, 5.665, 6.245], [6.067, 7.242, 10.907], [5.89, 4.426, 8.609], [10.462, 2.546, 6.322], [2.137, 4.033, 8.314], [7.879, 7.685, 6.1], [2.36, 6.401, 14.35], [8.198, 4.75, 6.409], [9.816, 9.944, 7.413], [5.176, 10.099, 6.771], [4.969, 8.501, 6.993], [7.59, 0.715, 6.304], [8.857, 0.616, 11.278], [7.099, 6.34, 10.026], [8.616, 7.689, 7.537], [2.373, 5.461, 15.675], [0.554, 5.623, 11.897], [10.305, 8.603, 11.098], [2.608, 6.528, 8.668], [7.904, 3.854, 10.416], [9.007, 10.452, 6.088], [5.303, 8.068, 14.697], [2.958, 0.615, 11.518], [6.255, 10.399, 10.163], [9.304, 1.603, 18.275], [3.49, 7.952, 6.548], [4.121, 1.872, 11.316], [9.202, 9.588, 11.828], [9.636, 0.748, 9.874], [0.008, 6.634, 16.819], [8.546, 9.016, 5.336], [9.855, 4.565, 12.025], [6.987, 0.029, 8.688], [0.841, 7.789, 7.192], [8.214, 6.169, 5.566], [1.482, 3.083, 5.961], [4.547, 6.724, 10.554], [5.305, 6.734, 13.819], [6.249, 7.796, 6.255], [5.566, 3.624, 7.21], [2.126, 3.763, 9.918], [6.236, 8.847, 10.698], [1.62, 0.384, 9.201], [2.477, 4.132, 6.729], [10.492, 2.224, 7.905], [9.256, 2.017, 12.021], [3.277, 2.603, 12.805], [3.007, 8.808, 9.963], [1.936, 7.892, 14.852], [5.664, 2.043, 7.523], [4.088, 3.887, 6.582], [4.992, 8.235, 8.582], [2.246, 10.093, 10.482], [6.736, 4.058, 6.162], [3.532, 3.052, 10.302], [9.41, 3.754, 5.979], [3.144, 0.865, 22.3], [8.301, 1.002, 20.102], [1.732, 6.122, 22.785], [1.549, 0.89, 18.878], [9.598, 9.892, 19.943], [8.353, 2.623, 24.264], [8.354, 9.619, 24.266], [2.009, 6.051, 20.526], [0.617, 0.872, 22.5], [5.868, 4.373, 22.5], [0.295, 9.623, 24.312], [6.036, 6.126, 18.919], [9.648, 0.871, 23.892], [0.453, 3.062, 16.964], [2.015, 2.706, 20.633], [1.733, 9.622, 22.785], [7.641, 1.161, 14.195], [8.354, 6.123, 24.267], [1.986, 9.517, 20.642], [8.444, 4.222, 20.24], [7.158, 2.659, 20.692], [-0.263, 7.533, 19.445], [7.502, 6.134, 20.562], [5.893, 9.796, 16.689], [3.446, 7.786, 20.194], [5.837, 2.758, 18.238], [8.396, 7.866, 22.307], [3.103, 9.62, 24.258], [8.396, 0.867, 22.309], [0.294, 2.623, 24.313], [0.801, 9.418, 18.976], [4.531, 9.602, 20.52], [0.953, 6.124, 18.644], [5.869, 0.874, 22.499], [3.143, 4.369, 22.302], [0.615, 4.372, 22.497], [4.396, 7.872, 23.886], [6.716, 0.943, 18.772], [6.984, 9.623, 22.792], [1.731, 2.623, 22.784], [7.193, 9.694, 20.662], [5.542, 2.622, 24.313], [7.239, 4.278, 18.652], [10.094, 4.703, 19.208], [2.215, 1.16, 15.086], [4.396, 0.871, 23.885], [9.648, 4.371, 23.891], [0.584, 2.737, 19.061], [8.23, 7.45, 15.052], [0.618, 7.871, 22.499], [5.869, 7.873, 22.501], [3.445, 4.316, 20.08], [4.396, 4.372, 23.886], [5.543, 6.122, 24.314], [2.083, 4.302, 18.502], [5.849, 9.531, 18.933], [4.746, 4.521, 18.445], [6.983, 2.623, 22.791], [3.101, 2.62, 24.255], [3.103, 6.123, 24.256], [0.296, 6.121, 24.311], [9.648, 7.871, 23.891], [9.694, 2.528, 20.507], [8.518, 8.095, 20.229], [3.145, 7.868, 22.3], [4.436, 2.427, 19.804], [6.445, 6.279, 16.951], [8.393, 4.37, 22.309], [6.983, 6.123, 22.793], [5.543, 9.624, 24.313], [3.243, 0.79, 20.12], [7.198, 2.641, 16.484], [6.211, 6.952, 12.478], [2.19, 3.441, 16.049], [2.132, 7.834, 18.604], [8.944, 1.611, 16.243], [0.98, 3.359, 14.334], [1.639, 5.064, 10.8], [6.845, 9.552, 14.877], [6.101, 2.471, 13.989], [4.8, 7.766, 18.68], [3.963, 10.648, 16.238], [4.599, 6.026, 20.482], [7.688, 5.623, 15.642], [4.043, 10.531, 18.354], [0.004, 8.232, 15.627], [4.505, 2.074, 16.695], [0.645, 9.549, 16.968], [1.244, 5.859, 13.321], [5.547, 2.247, 12.054], [3.759, 6.348, 13.539], [7.295, 8.007, 18.728], [5.994, 5.41, 14.509], [8.536, 10.098, 16.194], [10.374, 7.085, 11.611], [1.559, 1.741, 13.273]]}, "run_times": ["melt and quench of 2 cells with the learned potential PET-MAD, 64 runs (168 atoms): 2,073 to 5,626 s each on 4 vCPUs (AMD EPYC, Intel Xeon).", "r²SCAN relaxation, 128 runs (168 atoms): 518 to 2,267 s each on 16 vCPUs (AMD EPYC, Intel Xeon).", "HSE06 single point, 4 runs (168 atoms): 678 to 897 s each on 16 vCPUs (AMD EPYC)."]}